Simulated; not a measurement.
{"material": "amorphous Si₅₂Mg₃₇Al₁₁ oxide", "nominal_atomic_percent": {"Al": 4.27, "Mg": 14.37, "O": 61.17, "Si": 20.19}, "how_its_cells_were_made": "The learned potential PET-MAD-S 1.6 cooled 6 melts of about 98 atoms (starting temperature 3900 to 4300 K) at 86 to 95 K/ps, with its pressure corrected to DFT's, to 45% of their starting temperature, and then to 300 K in a few ps. VASP, in r²SCAN+rVV10 without spin, then relaxed each glass's atoms and volume at 0 K. Springs kept the hot anions from pairing. So fast a quench leaves more disorder than a real glass has, and the composition may really crystallise or unmix.", "cell": "Number 6 of 6. One cell's values scatter about the glass's.", "atoms_in_the_cell": {"Al": 4, "Mg": 14, "O": 60, "Si": 20}, "structure": {"method": "A learned potential's quench, last relaxed in r²SCAN+rVV10 by our DFT code.", "cubic_cell_side_angstrom": 10.743, "positions_angstrom": {"Al": [[0.84, 0.21, 2.42], [6.79, 10.43, 2.44], [4.85, 3.16, 6.35], [3.52, 6.39, 2.19]], "Mg": [[8.11, 1.87, 9.11], [1.47, 5.85, 7.57], [2.66, 2.37, 4.14], [7.85, 8.53, 4.27], [7.2, 5.17, 3.56], [6.46, 2.33, 3.68], [4.1, 1.87, 9.99], [5.76, 10.04, 10.56], [4.38, 3.5, 1.72], [9.55, 6.13, 5.23], [6.62, 8.42, 8.01], [7.78, 2.64, 6.24], [7.36, 5.06, 9.55], [10.12, 6.95, 10.19]], "O": [[3.24, 5.76, 8.12], [4.48, 2.05, 3.19], [7.91, 3.23, 10.58], [8.41, 10.2, 3.33], [10.65, 6.98, 3.66], [9.4, 10.68, 5.73], [9.15, 5.03, 3.35], [6.87, 1.46, 7.56], [0.71, 4.08, 8.55], [2.33, 7.42, 2.8], [6.88, 6.43, 7.89], [4.26, 5.56, 3.57], [1.02, 3.41, 0.35], [8.2, 1.84, 4.52], [7.11, 9.06, 1.3], [2.52, 8.44, 7.33], [1.5, 1.62, 9.23], [4.38, 1.49, 6.64], [7.12, 1.4, 1.9], [5.53, 8.28, 9.63], [3.15, 3.57, 9.51], [5.17, 5.48, 9.9], [10.61, 1.02, 3.61], [0.87, 7.22, 8.94], [5.6, 9.92, 6.89], [8.9, 3.3, 7.77], [10.42, 5.39, 6.78], [2.56, 6.42, 5.58], [4.89, 0.41, 9.08], [0.46, 5.5, 1.54], [2.52, 0.46, 3.07], [7.28, 7.12, 3.0], [9.28, 8.66, 10.12], [7.5, 0.03, 9.89], [1.5, 9.79, 9.49], [3.41, 3.85, 5.47], [7.0, 6.61, 0.29], [4.56, 7.21, 1.11], [8.35, 9.44, 7.82], [1.39, 8.66, 4.93], [1.63, 3.51, 3.02], [3.26, 1.71, 0.94], [9.91, 0.43, 9.25], [6.45, 7.92, 5.81], [0.12, 9.25, 7.38], [9.14, 8.07, 5.66], [0.45, 9.26, 2.5], [0.56, 0.57, 0.76], [9.28, 5.44, 9.26], [9.23, 6.99, 1.37], [5.47, 2.78, 0.24], [6.53, 3.84, 2.26], [7.66, 5.62, 5.44], [5.05, 5.79, 6.02], [5.02, 10.57, 1.71], [3.99, 8.65, 5.16], [3.0, 4.91, 1.31], [6.11, 9.89, 4.16], [5.17, 3.8, 7.96], [6.19, 3.33, 5.3]], "Si": [[3.78, 5.4, 5.1], [9.9, 4.54, 8.06], [1.52, 4.25, 1.64], [3.84, 0.87, 2.17], [1.06, 8.14, 3.41], [0.68, 0.39, 9.95], [9.19, 0.6, 4.23], [4.17, 4.73, 8.82], [1.25, 8.66, 8.36], [8.78, 9.95, 9.4], [10.01, 6.02, 2.48], [1.55, 3.19, 9.61], [2.62, 8.08, 5.77], [5.43, 6.97, 10.55], [6.55, 6.3, 6.33], [5.45, 9.2, 5.43], [7.66, 7.55, 1.49], [6.88, 2.78, 1.01], [9.48, 9.32, 6.59], [5.44, 0.7, 7.58]]}}, "density": {"method": "The volume that VASP's r²SCAN+rVV10 gave after the learned potential's quench.", "known_error": "It was 4% from the measured density (root mean square) in 45 oxide glasses and dense films.", "g_per_cm3": 2.64}, "thermal_conductivity": {"method": "Calculated by the harmonic theory of Allen and Feldman, in r²SCAN+rVV10 without spin, by our plane-wave PAW DFT code. That relaxed the cell's atoms again at its volume, to 0.003 eV/Å, and found its force constants by perturbation theory, at 500 eV and Γ. They were interpolated to 4×4×4 wavevectors, with the long-ranged forces of the Born charges. A mode's diffusivity sums its couplings to the others by the heat flux, and we gave that sum's delta function a Gaussian's standard deviation of 1.5 meV, which is four spacings of the lower half of the modes. The modes have Bose–Einstein statistics, and the structure is frozen at every temperature. Anharmonicity, the long free paths of sound waves, any electrons' heat and a film's interfaces are left out.", "known_error": "It usually reads low, and it failed its check on films. For about 55 bulk oxide glasses at room temperature, it gave a median 0.8 of the measured value, and 0.65 to 1.1 for eight in ten. About a quarter of those were measured as diffusivities, which we multiplied by our own heat capacities. For 19 oxide and nitride films the median was 0.8 too, but that range was 0.5 to 1.6, and it predicted the changes between one laboratory's films no better than assuming none. In–Zn and In–Ga–Zn oxides read 0.45 to 0.75, and no oxide of Hf or Zr could be checked. Other temperatures are nearly unchecked, and the cold values can be much lower still, as Si₃N₄'s was at 100 K.", "at_300_k_w_per_m_k": 1.02, "along_x_y_and_z_at_300_k_w_per_m_k": [0.971, 1.0, 1.1], "by_temperature_w_per_m_k": {"100 K": 0.48, "150 K": 0.695, "200 K": 0.844, "250 K": 0.949, "300 K": 1.02, "400 K": 1.12, "500 K": 1.18, "600 K": 1.22}}, "dielectric_response": {"method": "Perturbation theory in r²SCAN+rVV10 by our DFT code, on a shifted 2×2×2 mesh, with the ions' part from the harmonic modes at Γ. One soft mode can dominate that part in a cell.", "known_error": "These weren't themselves checked against measurements. In 356 oxide cells both constants were a median 2% above those of a method in VASP, whose static constant erred by about 25% against measured oxides. That one was 1.6 to 1.8 times too high for five of nine films with much La or Zr, and only 0.4 to 0.6 of the four highest measured constants, those of Nb₂O₅, SrTa₂O₆, LaLuO₃ and a bismuth borate.", "electronic_dielectric_constant": 2.45, "static_dielectric_constant": 6.12, "mean_born_charges_e": {"Al": 2.73, "Mg": 2.01, "O": -1.68, "Si": 3.09}}, "run_times": ["r²SCAN+rVV10 relaxation, perturbation theory with a field and Allen–Feldman sums in our DFT code (98 atoms): 330 s on 16 vCPUs (AMD EPYC)."]}